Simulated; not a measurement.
{"formula": "CaNb2O4", "space_group": "Pbcm", "property": "point defect", "of": {"defect": "interstitial H"}, "method": {"name": "r²SCAN supercell at one k-point, searched from several starting structures in PBEsol, corrected for its size, and set against HSE06's band edges, with the energies of the states that are stable or nearly so from a larger supercell of 224 atoms", "program": "VASP 6.6.1, with our DFT code for the band edges and the permittivity, and pydefect 0.10.1 for the correction", "known_error": "Hydrogen's levels were 0.07 eV from measured ones on average in eight semiconductors; formation energies were 0.5 eV off for Schottky and Frenkel pairs, nearly all in halides, and a like calculation of neutral oxygen vacancies was 0.8 eV off; those tests had no larger supercell."}, "notes": ["Charges from +1 to −1 were calculated, in a supercell of 112 atoms whose images lie 11.7 Å apart. There, at one mean-value k-point, away from Γ, VASP relaxed 25 defect structures with PBEsol, and then, with r²SCAN, the best at each charge that the defect held. A relaxation stops, often at its first step in the second functional, once it is predicted to gain under 4 meV more in the first or 8 meV in the second, and that gain is counted. One that runs out of steps may have up to 50 meV left. The size correction (after Kumagai and Oba) uses a static permittivity of 7.8 to 14.0 by axis.", "H₂ is taken as no richer than at 1000 K and 1 bar, and all else is at 0 K. Steam and hydrogen's other gaseous compounds are counted only as solids at 0 K, so in a crystal that hydrogen reduces easily the true formation energy is higher.", "Only its likeliest places were calculated, so a lower one may have been missed. Only the nearest neighbours are listed, so longer bonds may be left out.", "The remaining notes are on the crystal's structure and ground state.", "The gap in r²SCAN is typically 20 to 30% too narrow, by our tests."], "caution": "Some of these results are doubtful; see the notes after them.", "values": {"host_band_gap_eV": 2.08, "stable_charges": [1, -1], "transition_levels": [{"charges": "+1/-1", "above_valence_band_eV": 0.67, "below_conduction_band_eV": 1.41}], "formation_energy_with_fermi_level_at_valence_band_top_eV": {"+1": 1.71, "-1": 3.05}, "formation_energy_with_fermi_level_in_mid_gap_eV": 2.01, "growth_for_these_energies": {"favours_the_defect": "most", "chemical_potentials_from_elements_at_0_K_eV": {"H": -0.71}, "in_equilibrium_with": ["H₂ gas at 1000 K and 1 bar"]}}, "structure": {"cell": {"a": 5.058, "b": 11.898, "c": 5.844}, "sites": [["Ca", "4d", 0.1915, 0.0037, 0.25], ["Nb", "4c", 0.3439, 0.25, 0], ["Nb", "4d", 0.1597, 0.7464, 0.25], ["O", "4d", 0.4861, 0.8565, 0.25], ["O", "4d", 0.4941, 0.6402, 0.25], ["O", "8e", 0.0074, 0.1379, 0.5043]], "relaxed_in": "r²SCAN", "starting_structure": "a measured one from the Crystallography Open Database"}, "ground_state": {"method": "r²SCAN", "program": "our DFT code", "energy_above_hull_meV_per_atom": 0, "magnetic_order": "none"}, "notes_on_the_results": {"notes": ["Aligned by the mean electrostatic potential, HSE06's valence-band top lies 0.28 eV below r²SCAN's, and its conduction-band bottom 0.32 eV above r²SCAN's, whose gap is 1.49 eV with the supercell's settings. Unless it is said below, a deep level stays put while those edges move, so its depth changes by that edge's shift.", "With r²SCAN, VASP also relaxed the states that are stable or nearly so in a larger supercell, of 224 atoms whose images lie 15.5 Å apart, and corrected them likewise. That changed their energies by −0.03 eV at +1, 0.00 eV at 0 and −0.03 eV at −1. The results include those changes, while the structures and any other state's energy are the first cell's. Counting from the valence-band top, the first cell alone gave (+1/−1) at 0.67 eV.", "The level (+1/−1) takes more than one electron at once (negative U), and there the charge 0 lies 0.55 eV higher with its hole self-trapped (and its self-interaction taken out).", "At a charge of +1, it has 3 Nb at 1.76 Å. At a charge of −1, it has 3 Ca at 2.14 to 2.41 Å and 4 O at 2.23 to 2.43 Å.", "These further numbers aren't settled. The distortion that traps the hole costs 0.60 eV, so that its light would peak at 1.37 eV.", "With the Fermi level at the valence-band top, the formation energy is 2.93 eV at a charge of 0. By these runs that charge is never stable."]}, "run_times": {"this_property": ["Our DFT code, r²SCAN single point (28 atoms, 24 k-points): 13 s on 4 vCPUs (AMD EPYC).", "Our DFT code, HSE06 single point with band energies (28 atoms, 24 k-points, bands at 6 k-points): 2.9 min on 16 vCPUs (AMD EPYC).", "Our DFT code, r²SCAN single point with band energies (28 atoms, 64 k-points, bands at 4 k-points): 30 s on 4 vCPUs (AMD EPYC).", "Our DFT code, r²SCAN DFPT Γ-point phonons, permittivity and Born charges with their ground state (28 atoms, 48 k-points, further k-points of its own for the field's response): 2.2 min on 16 vCPUs (AMD EPYC).", "pydefect, finite-size charge corrections, 37 runs: 2 to 4 s each on 4 vCPUs, summing to 99 s.", "Its runs, timed or not, include those on the perfect crystal, and any on an element, but not those behind its hull of competing phases."]}}